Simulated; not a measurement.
{"formula": "Zn2RhF8", "space_group": "C2/m", "property": "relaxed structure and formation energy", "method": {"name": "r²SCAN", "program": "dft", "known_error": "On oxides and halides in our tests, it missed measured formation enthalpies by 0.07 eV per atom and volumes by 1% on average. Its competing phases and elements may have used one too. Put on one zero, their energies agreed within 0.13 meV per atom in nine of ten, but about one magnetic run in fifty ended in another state."}, "notes": ["A learned potential took the relaxation's first steps, and DFT finished it. No distortion of lower symmetry was looked for, except any that an order of spins or orbitals brings, so the crystal may be unstable against one.", "The hull is built from a list of measured and predicted phases of these elements, in the same method. Most of those were relaxed by a learned potential and then loosely by DFT, which in a few left the potential's cell as it was.", "In our tests the cohesive energies of 22 transition metals missed by 0.4 eV per atom on average, and a compound carries its elements' errors in proportion.", "A label such as F1 counts that element's sites, in the structure's order.", "The formation energy is relative to hcp Zn, fcc Rh and F₂ molecules.", "Our list of phases has no other structure of this formula, so none was compared.", "The calculation leaves out spin–orbit coupling, which is strong on Rh, and can change or remove the moments, and with them the order and any gap.", "r²SCAN can choose the wrong magnetic order, or give one to a crystal that really has none."], "caution": "Some of these results are doubtful; see the notes after them.", "structure": {"cell": {"a": 9.241, "b": 6.808, "c": 4.186, "beta": 91.65}, "sites": [["Zn", "4i", 0.3786, 0, 0.2384], ["Rh", "2a", 0, 0, 0], ["F", "4i", 0.1723, 0, 0.281], ["F", "4i", 0.4051, 0, 0.7411], ["F", "8j", 0.0998, 0.2, 0.7765]], "relaxed_in": "r²SCAN", "before_relaxation": {"source": "a calculated one from the Alexandria database", "space_group": "C2/m", "cell": {"a": 9.286, "b": 6.921, "c": 4.304, "beta": 90.02}, "sites": [["Zn", "4i", 0.3789, 0, 0.2429], ["Rh", "2a", 0, 0, 0], ["F", "4i", 0.1667, 0, 0.2786], ["F", "4i", 0.4038, 0, 0.7423], ["F", "8j", 0.1041, 0.2012, 0.7743]]}}, "values": {"formation_energy_eV_per_atom": -2.14, "energy_above_hull_meV_per_atom": 55, "cohesive_energy_eV_per_atom": 3.54, "band_gap_eV": 0.41, "gap_is_direct": true, "least_direct_gap_eV": 0.41, "density_g_per_cm3": 4.87, "volume_Å3_per_atom": 11.96, "magnetic_order": "ferromagnetic", "kind_of_order_is_decided_in_this_method": false, "net_moment_μB_per_formula_unit": 1.0, "dimensions_of_bonding": 3, "is_polar": false, "nearest_neighbours_Å": {"Rh–F": 1.91, "Zn–F": 1.92}, "neighbours": {"Zn": "6 F at 1.92 to 2.11 Å [ZnF₆ octahedron, angles 83 to 104°]", "Rh": "6 F (4 at 1.91 and 2 at 1.95 Å) [RhF₆ octahedron, angles 84 to 96°]", "F1": "1 Zn at 1.92 Å and 1 Rh at 1.95 Å (Zn–F–Rh 138°)", "F2": "3 Zn (1 at 2.00, 1 at 2.10 and 1 at 2.11 Å)", "F3": "1 Rh at 1.91 Å and 1 Zn at 2.05 Å (Rh–F–Zn 141°)"}, "shortest_distances_of_other_pairs_Å": {"Zn–Zn": 3.05, "Zn–Rh": 3.61}, "lowest_mixture_of_other_formulas": [{"formula": "ZnRhF6", "space_group": "R-3", "share_of_atoms": 0.727, "formation_energy_eV_per_atom": -2.046, "structure_is_from": "the Materials Project"}, {"formula": "ZnF2", "space_group": "P4_2/mnm", "share_of_atoms": 0.273, "formation_energy_eV_per_atom": -2.591, "structure_is_from": "the Materials Project"}], "energy_above_that_mixture_meV_per_atom": 55}, "notes_on_the_results": {"notes": ["Through its 6 F, Zn shares edges with 2 Zn, and corners with 2 Zn (Zn–F–Zn 167°) and 3 Rh. Through its 6 F, Rh shares corners with 6 Zn.", "The magnetic order is undecided, since the lowest states are too close to rank with confidence.", "The gap depends on the order: in r²SCAN and on the same k-points, another state, with opposed spins and no net moment, has a gap that is 0.06 eV wider.", "The band gap is direct, at the zone-boundary point k = (1, 0, 0). Both edges of the gap belong to the minority spin. Here k is in the reciprocal axes of the conventional cell.", "Without a U, the gap in r²SCAN of a compound with moments on an open d shell can be several times too narrow."]}, "run_times": {"relaxation_and_ground_state": ["The learned potential PET-MAD, first guess at the structure, which DFT may not use (11 atoms): 9 s on 4 vCPUs (AMD EPYC).", "r²SCAN single point, 6 runs (11 atoms): from 8 s (147 k-points, light settings) to 14 s (196 k-points, spin-polarised, light settings) on 4 vCPUs (AMD EPYC), summing to 71 s.", "r²SCAN single point, 13 runs (spin-polarised): from 8 s (22 atoms, 96 k-points, light settings) to 24 s (22 atoms, 162 k-points) on 16 vCPUs, summing to 3.0 min.", "r²SCAN relaxation, 2 runs (spin-polarised): 14 s (11 atoms, 147 k-points, 7 steps) and 69 s (22 atoms, 80 k-points, 10 steps) on 16 vCPUs (AMD EPYC).", "r²SCAN single point with band energies, 2 runs (11 atoms, 315 k-points, spin-polarised): 20 s (bands at 7 k-points) and 25 s (bands at 484 k-points) on 16 vCPUs (AMD EPYC).", "Together these used 88 vCPU-minutes."]}}